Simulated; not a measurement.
{"material": "amorphous SiO₂/largely crystalline HfO₂ with an oxide layer of 50% Ba and 50% Sc", "family": "dipole layers between amorphous silica and largely crystalline hafnia", "design": {"dopant": "Sc", "codopant": "Ba", "share": 50}, "added_cations_1e14_per_cm2": {"Ba": 3.63, "Sc": 3.63}, "method": "Learned potentials made this structure. NEP89 quenched the two films, and PET-MAD relaxed them, and then, with every mass set to 25 u, melted the middle of the stack at 5000 K, held it at 3200 K for 4.5 ps, cooled it to 1400 K in 9 ps and then to 100 K, and relaxed it. r²SCAN at 500 eV (PAW, Γ point, dipole correction) then relaxed it for up to 12 steps, towards 0.12 eV/Å. Atoms tagged 0 stayed where the potentials put them, and those tagged 2 moved as one body. The undoped stacks' and crystalline oxides' values were calculated beforehand in the DFT code, with the same PAW files. A threshold shift is the vacuum step of a blank, which is the same stack with a layer of HfO₂, less this stack's.", "check_against_measurements": "This method missed its check: for six elements, differences between mean shifts were 0.32 V off, where 0.25 was allowed and predicting no change gives 0.44. That supports a large change's direction, and not its size. The other quantities are unchecked. No measured shift was compared for Ba. Measured with Sc alone, in other stacks: −0.05 V for a whole film of its oxide, with fixed charge taken out (Adachi et al., ECS Transactions 11(4), 157, 2007).", "limits": "There is no silicon channel, gate metal or fixed charge, and the layer was put at the interface by hand. The potentials have no explicit long-range electrostatics. PET-MAD's energies favour large dipoles more than r²SCAN's do, so it probably exaggerates differences between layers. The slab's free faces can set its gap. The melt's height is fixed by an assumed volume for each oxide, which the added thickness mostly repeats.", "note": "This is one small glass. Its step scatters from glass to glass by 0.6 to 1.2 V, depending on the layer, so only the mean of many is a prediction. A state's shares are as the DFT code divides it among the atoms, and another division would give other shares.", "zero_of_the_shifts": "The blank only adds HfO₂ to HfO₂, which should shift nothing, yet its vacuum step lies 0.26 ± 0.05 V from that of the stack with no layer, for an unknown cause. So the zero of these shifts is unsure by about that much, and those from the blank were mostly more negative than the measured ones.", "threshold_shift_of_all_cells_V": {"mean": -0.88, "standard_error": 0.081, "cells": 128, "mean_from_the_stack_with_no_layer": -0.615}, "r2SCAN": {"vacuum_step_hafnia_less_silica_eV": -1.412, "slab_gap_eV": 3.609, "highest_filled_state_shares": {"O": 0.94, "Si": 0.05, "Hf": 0.0, "Sc": 0.0, "Ba": 0.01}, "lowest_empty_state_shares": {"O": 0.39, "Si": 0.0, "Hf": 0.61, "Sc": 0.0, "Ba": 0.0}, "threshold_shift_V": 0.03, "largest_force_left_eV_per_angstrom": 0.645, "dopants": {"Ba": {"effective_coordination_number": 4.87, "oxygen_bond_angstrom": 2.657, "share_of_its_oxygens_on_Si": 0.56, "share_of_its_oxygens_on_Hf": 0.44}, "Sc": {"effective_coordination_number": 5.34, "oxygen_bond_angstrom": 2.082, "share_of_its_oxygens_on_Si": 0.24, "share_of_its_oxygens_on_Hf": 0.76}}, "Si_O_Si_bridges": 42, "oxygens_on_one_Si": 12, "O_O_bonds": 0}, "structure_from_the_learned_potentials": {"cell_angstrom": [10.5, 10.5, 29.0], "elements": "O O O O O O O O Si O Si O O O Si O Si O O Si O Si O O Si Si Si O O O Si O O O Si O Si O O O Si O O O O O O O O Si Si Si Si O Si O O O O Si O O Si O Si O Si O O O Si Si Hf O O Hf Hf O O O O Hf O O O O O Hf O Hf O O O O Hf O O Hf O Hf O Hf O O O O O O Hf O O O O Hf Hf Hf O Hf O O Hf O O O Hf O Hf O O O Hf Hf O O Hf O Hf O O O Hf O Hf O Sc Sc O Ba O Sc Ba Ba O O O O O O Ba O O Sc", "tags": "001010101101101100101000000111100101010101101000101000101111001110101011212122221212212111121121211212122211222212112122112122122122112111121211111111111111111111", "positions_angstrom": [[5.346, 7.885, 5.35], [6.791, 5.822, 5.75], [6.652, 8.698, 9.345], [0.037, 2.566, 6.566], [5.413, 6.152, 12.999], [3.437, 4.273, 7.984], [8.916, 5.591, 12.262], [1.665, 0.792, 5.597], [3.844, 9.046, 11.157], [6.825, 0.201, 14.176], [1.586, 2.216, 6.36], [7.225, 4.9, 9.646], [10.489, 8.845, 10.897], [2.336, 8.826, 7.096], [7.223, 10.276, 9.21], [1.854, 3.064, 10.003], [7.77, 0.373, 6.198], [4.191, 5.452, 5.726], [0.032, 5.118, 16.434], [1.474, 7.513, 7.572], [5.124, 0.746, 16.334], [8.383, 5.905, 6.02], [7.542, 0.557, 7.794], [5.347, 9.317, 7.546], [9.937, 8.491, 5.81], [5.214, 8.133, 8.66], [2.143, 9.734, 5.735], [0.129, 3.692, 11.772], [4.926, 8.698, 12.264], [6.26, 0.738, 10.078], [9.696, 10.254, 11.045], [5.153, 6.782, 7.745], [8.458, 3.424, 7.885], [8.737, 10.147, 12.359], [2.932, 2.97, 8.799], [3.873, 0.136, 10.841], [5.375, 6.476, 6.148], [7.116, 8.193, 13.512], [8.534, 5.994, 7.645], [2.389, 8.454, 11.499], [9.028, 3.075, 6.387], [6.723, 2.633, 15.248], [9.863, 4.989, 9.661], [8.937, 9.77, 5.899], [0.771, 6.33, 11.44], [9.098, 7.178, 5.273], [3.725, 9.862, 5.294], [1.899, 6.135, 6.792], [8.721, 10.311, 9.794], [8.52, 4.809, 8.755], [5.508, 7.694, 13.433], [2.922, 4.879, 6.554], [5.168, 9.394, 5.917], [10.449, 7.977, 7.264], [7.901, 9.61, 13.642], [0.84, 8.941, 5.03], [4.147, 8.086, 9.822], [0.199, 1.062, 11.032], [9.106, 9.341, 14.727], [1.031, 2.455, 11.29], [6.382, 10.398, 5.484], [2.355, 1.893, 7.746], [1.158, 7.737, 10.722], [4.299, 2.388, 9.437], [6.544, 1.074, 15.52], [8.192, 1.866, 5.69], [4.91, 1.437, 10.663], [2.261, 3.598, 5.762], [1.562, 7.378, 9.18], [8.988, 4.465, 5.535], [10.054, 5.156, 11.275], [1.568, 2.123, 14.055], [3.962, 2.366, 23.544], [1.676, 8.694, 14.393], [2.673, 4.119, 23.914], [8.23, 9.054, 19.894], [1.297, 4.118, 22.444], [0.174, 9.368, 22.148], [7.954, 5.861, 21.954], [7.949, 9.363, 21.953], [7.571, 0.536, 16.672], [3.959, 9.366, 23.545], [9.728, 1.889, 18.978], [5.428, 5.867, 22.147], [5.113, 7.616, 23.966], [6.632, 4.065, 20.357], [2.7, 9.366, 21.962], [5.312, 3.846, 18.336], [0.096, 1.491, 14.056], [2.0, 4.542, 16.521], [6.848, 2.535, 18.252], [7.918, 7.615, 23.906], [7.257, 0.577, 20.13], [8.861, 7.396, 16.727], [1.296, 7.619, 22.446], [2.8, 5.928, 15.427], [2.668, 0.616, 23.916], [5.422, 7.806, 18.588], [1.544, 7.703, 20.233], [3.964, 5.866, 23.542], [1.795, 0.619, 20.228], [6.548, 4.118, 22.439], [6.138, 5.809, 18.35], [10.359, 7.619, 23.97], [5.115, 4.117, 23.967], [2.67, 7.619, 23.918], [4.329, 1.89, 18.773], [1.478, 4.131, 20.387], [9.207, 9.366, 23.537], [2.704, 5.87, 21.961], [0.177, 2.369, 22.148], [5.423, 9.369, 22.149], [3.902, 4.282, 19.656], [9.209, 2.368, 23.538], [3.286, 1.398, 16.896], [2.885, 7.854, 15.719], [5.11, 0.618, 23.969], [2.621, 2.584, 19.822], [7.917, 0.619, 23.902], [10.357, 0.617, 23.966], [10.377, 6.711, 17.765], [3.818, 8.065, 17.519], [7.92, 4.12, 23.915], [6.733, 7.631, 20.34], [6.54, 0.618, 22.437], [7.951, 2.375, 21.954], [2.901, 9.244, 19.646], [0.18, 5.869, 22.153], [10.362, 4.116, 23.968], [4.056, 7.358, 19.989], [1.294, 0.618, 22.444], [9.209, 5.865, 23.54], [1.818, 2.549, 17.873], [9.169, 7.174, 19.522], [6.543, 7.618, 22.436], [7.065, 9.069, 18.21], [2.624, 5.938, 19.923], [4.031, 3.603, 16.752], [1.802, 5.705, 18.17], [2.702, 2.364, 21.962], [7.712, 5.775, 19.804], [5.425, 2.369, 22.149], [8.156, 2.592, 19.807], [1.043, 7.97, 16.886], [8.814, 9.391, 16.834], [6.095, 0.534, 18.393], [8.883, 4.415, 19.053], [9.189, 2.791, 16.325], [4.696, 8.023, 14.795], [0.506, 0.552, 18.416], [9.883, 6.711, 14.208], [5.185, 5.01, 10.581], [5.112, 2.459, 11.864], [2.449, 1.101, 15.039], [1.705, 3.529, 14.802], [4.801, 9.733, 19.345], [2.483, 10.359, 17.882], [9.718, 9.574, 18.752], [4.849, 3.886, 14.026], [2.107, 2.196, 12.513], [10.366, 0.336, 16.577], [0.529, 10.189, 14.848]]}, "structure_after_r2SCAN": {"cell_angstrom": [10.5, 10.5, 29.0], "elements": "O O O O O O O O Si O Si O O O Si O Si O O Si O Si O O Si Si Si O O O Si O O O Si O Si O O O Si O O O O O O O O Si Si Si Si O Si O O O O Si O O Si O Si O Si O O O Si Si Hf O O Hf Hf O O O O Hf O O O O O Hf O Hf O O O O Hf O O Hf O Hf O Hf O O O O O O Hf O O O O Hf Hf Hf O Hf O O Hf O O O Hf O Hf O O O Hf Hf O O Hf O Hf O O O Hf O Hf O Sc Sc O Ba O Sc Ba Ba O O O O O O Ba O O Sc", "tags": "001010101101101100101000000111100101010101101000101000101111001110101011212122221212212111121121211212122211222212112122112122122122112111121211111111111111111111", "positions_angstrom": [[5.346, 7.885, 5.35], [6.791, 5.822, 5.75], [6.65, 8.686, 9.346], [0.037, 2.566, 6.566], [5.552, 6.094, 13.029], [3.437, 4.273, 7.984], [9.023, 5.469, 12.434], [1.665, 0.792, 5.597], [3.863, 9.01, 11.163], [7.324, 0.21, 14.212], [1.586, 2.216, 6.36], [7.214, 4.904, 9.638], [10.586, 8.843, 10.648], [2.336, 8.826, 7.096], [7.2, 10.27, 9.207], [1.844, 3.073, 9.983], [7.77, 0.373, 6.198], [4.191, 5.452, 5.726], [0.599, 4.712, 16.472], [1.474, 7.513, 7.572], [5.532, 0.278, 16.292], [8.383, 5.905, 6.02], [7.542, 0.557, 7.794], [5.347, 9.317, 7.546], [9.937, 8.491, 5.81], [5.214, 8.133, 8.66], [2.143, 9.734, 5.735], [0.229, 3.651, 11.807], [4.998, 8.582, 12.178], [6.21, 0.728, 10.037], [9.779, 10.205, 10.994], [5.153, 6.782, 7.745], [8.458, 3.424, 7.885], [9.107, 9.994, 12.452], [2.932, 2.97, 8.799], [3.879, 0.11, 10.914], [5.375, 6.476, 6.148], [7.222, 8.182, 13.417], [8.534, 5.994, 7.645], [2.405, 8.399, 11.536], [9.028, 3.075, 6.387], [7.092, 2.363, 15.759], [9.832, 4.954, 9.716], [8.937, 9.77, 5.899], [0.778, 6.314, 11.429], [9.098, 7.178, 5.273], [3.725, 9.862, 5.294], [1.899, 6.135, 6.792], [8.643, 10.328, 9.91], [8.52, 4.809, 8.755], [5.641, 7.657, 13.374], [2.922, 4.879, 6.554], [5.168, 9.394, 5.917], [10.449, 7.977, 7.264], [8.184, 9.437, 13.668], [0.84, 8.941, 5.03], [4.116, 8.125, 9.783], [0.221, 1.045, 10.958], [9.355, 8.978, 14.72], [1.082, 2.402, 11.269], [6.382, 10.398, 5.484], [2.355, 1.893, 7.746], [1.209, 7.684, 10.675], [4.271, 2.388, 9.493], [6.985, 0.76, 15.706], [8.192, 1.866, 5.69], [4.899, 1.416, 10.689], [2.261, 3.598, 5.762], [1.64, 7.284, 9.158], [8.988, 4.465, 5.535], [10.072, 5.097, 11.324], [1.927, 1.934, 14.017], [4.546, 1.469, 23.659], [1.735, 8.361, 14.829], [3.258, 3.222, 24.029], [8.734, 8.29, 19.961], [1.881, 3.221, 22.559], [0.759, 8.472, 22.263], [8.539, 4.964, 22.069], [8.533, 8.466, 22.068], [7.936, -0.039, 16.746], [4.543, 8.469, 23.66], [10.236, 1.015, 19.143], [6.012, 4.97, 22.262], [5.697, 6.719, 24.08], [7.213, 3.23, 20.506], [3.285, 8.47, 22.077], [5.821, 3.061, 18.259], [0.42, 1.468, 14.3], [2.582, 4.303, 16.399], [7.3, 1.702, 18.452], [8.503, 6.718, 24.021], [7.716, -0.296, 20.242], [9.856, 7.006, 16.689], [1.88, 6.722, 22.561], [3.135, 5.898, 15.537], [3.252, -0.28, 24.031], [6.038, 6.971, 18.671], [2.013, 6.739, 20.375], [4.549, 4.969, 23.657], [2.443, -0.318, 20.098], [7.132, 3.221, 22.554], [6.756, 4.976, 18.393], [10.944, 6.722, 24.084], [5.699, 3.22, 24.082], [3.255, 6.722, 24.033], [4.813, 1.151, 18.673], [2.061, 3.218, 20.497], [9.792, 8.469, 23.652], [3.289, 4.973, 22.076], [0.761, 1.472, 22.263], [6.008, 8.472, 22.264], [4.476, 3.458, 19.658], [9.794, 1.47, 23.653], [3.678, 0.898, 16.722], [3.338, 7.84, 15.934], [5.695, -0.279, 24.084], [3.204, 1.687, 19.861], [8.502, -0.278, 24.017], [10.942, -0.28, 24.081], [11.065, 6.226, 18.028], [4.67, 7.374, 17.42], [8.505, 3.223, 24.03], [7.28, 6.785, 20.432], [7.125, -0.279, 22.552], [8.535, 1.478, 22.069], [3.338, 8.246, 19.347], [0.764, 4.972, 22.268], [10.946, 3.219, 24.083], [4.483, 6.481, 19.847], [1.878, -0.279, 22.559], [9.793, 4.968, 23.655], [2.261, 1.651, 18.034], [9.647, 6.365, 19.53], [7.128, 6.721, 22.551], [7.6, 8.305, 18.243], [3.128, 5.008, 20.037], [4.382, 3.091, 16.764], [2.256, 4.879, 18.29], [3.287, 1.467, 22.077], [8.266, 4.891, 19.911], [6.009, 1.472, 22.264], [8.639, 1.689, 19.943], [2.07, 7.536, 17.806], [9.24, 8.882, 16.874], [6.46, -0.252, 18.445], [9.398, 3.53, 19.136], [9.736, 2.393, 16.683], [4.862, 8.087, 14.73], [1.085, -0.203, 18.419], [10.593, 6.35, 14.258], [5.171, 5.013, 10.594], [5.192, 2.419, 11.889], [2.78, 0.784, 14.86], [2.419, 3.335, 14.63], [5.237, 8.916, 19.394], [3.134, 9.64, 17.443], [10.213, 8.835, 18.817], [5.519, 3.692, 14.042], [2.18, 1.985, 12.41], [10.757, -0.21, 16.601], [0.711, 9.989, 14.76]]}, "run_times": ["melt and quench of 2 cells with the learned potential PET-MAD, 64 runs (162 atoms): 1,989 to 7,762 s each on 4 vCPUs (AMD EPYC, Intel Xeon).", "r²SCAN relaxation, 128 runs (162 atoms): 109 to 644 s each on 16 vCPUs (AMD EPYC, Intel Xeon).", "HSE06 single point, 4 runs (162 atoms): 524 to 730 s each on 16 vCPUs (AMD EPYC)."]}